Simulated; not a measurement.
{"formula": "Ca2(O2)F2", "space_group": "C2/m", "property": "surface energy and band edges", "of": {"face": "(0 0 1)", "termination": "F, with Ca at 0.78 Å beneath it as cut"}, "method": {"name": "r²SCAN on a slab, with HSE06 for the band edges that are marked so", "program": "dft", "known_error": "In our tests on ten faces, ionisation energies were on average 0.4 eV off in HSE06 and 0.8 in r²SCAN, and up to 1.1 and 1.7 too low (MgO), and seven faces' affinities 0.3 and 0.4 eV off on average, and up to 0.9 and 1.2; the surface energy is untested."}, "notes": ["The cut breaks 15.9 Ca–F (2.38 Å) bonds per nm², for the two new faces together.", "The slab is bare and stoichiometric. A learned potential (PET-OMat) chose its cut and starting positions, from which r²SCAN relaxed it, with its middle held. A reconstruction may have been missed.", "The remaining notes are on the crystal's structure and ground state.", "The gap in r²SCAN is typically 20 to 30% too narrow, by our tests."], "values": {"surface_energy_J_per_m2": 0.45, "ionisation_energy_eV": 5.51, "electron_affinity_eV": 1.28, "ionisation_energy_hse06_eV": 6.41, "electron_affinity_hse06_eV": 0.6, "gap_at_face_eV": 4.23, "tensile_surface_stress_averaged_over_directions_N_per_m": 1.7, "outer_atoms_move_out_from_slab_middle_A": {"F": 0.01}}, "structure": {"cell": {"a": 6.399, "b": 3.93, "c": 6.289, "beta": 97.87}, "sites": [["Ca", "4i", 0.2046, 0, 0.254], ["O", "4i", 0.4294, 0, 0.5849], ["F", "4i", 0.1573, 0, 0.8716]], "relaxed_in": "r²SCAN", "starting_structure": "a calculated one from the Open Quantum Materials Database", "slab": {"atoms": 18, "thickness_A": 18.7, "surface_cell": {"a": 3.75, "b": 3.75, "gamma": 63.1}}}, "ground_state": {"method": "r²SCAN", "program": "dft", "energy_above_hull_meV_per_atom": 5, "magnetic_order": "none"}, "run_times": {"this_property": ["The learned potential PET-OMat, first guess at the structure, which DFT may not use (6 atoms): 7 s on 4 vCPUs (AMD EPYC).", "The learned potential PET-OMat, screening and relaxations of candidate slabs, 3 runs (at most 128 atoms): from 40 s (1 face) to 2.2 min (12 faces) on 16 vCPUs, summing to 3.7 min.", "r²SCAN relaxation in a fixed cell (12 atoms, 25 k-points, cell with vacuum, 4 steps): 12 s on 4 vCPUs (AMD EPYC).", "r²SCAN relaxation in a fixed cell, 5 runs (cell with vacuum): from 5 s (18 atoms, 25 k-points, 2 steps) to 21 s (42 atoms, 15 k-points, 3 steps) on 16 vCPUs (AMD EPYC), summing to 72 s.", "r²SCAN single point, 8 runs: from 6 s (6 atoms, 144 k-points) to 27 s (30 atoms, 8 k-points, cell with vacuum) on 4 vCPUs (AMD EPYC), summing to 1.9 min.", "r²SCAN single point, 4 runs (cell with vacuum): from 14 s (30 atoms, 18 k-points) to 20 s (42 atoms, 24 k-points) on 16 vCPUs (AMD EPYC), summing to 70 s.", "r²SCAN single point with band energies, 3 runs (cell with vacuum): from 7 s (18 atoms, 36 k-points, bands at 34 k-points) to 49 s (42 atoms, 24 k-points, bands at 35 k-points) on 16 vCPUs (AMD EPYC), summing to 94 s.", "r²SCAN single point with band energies, 2 runs (6 atoms, bands at 1 k-point): 5 s (64 k-points) and 5 s (108 k-points) on 4 vCPUs (AMD EPYC).", "HSE06 single point with band energies (6 atoms, 64 k-points, bands at 4 k-points): 7 s on 16 vCPUs (AMD EPYC).", "HSE06 single point, 3 runs (cell with vacuum): from 11 s (12 atoms, 16 k-points) to 36 s (30 atoms, 8 k-points) on 16 vCPUs (AMD EPYC), summing to 79 s.", "Together these used 2.6 vCPU-hours.", "These runs were for 3 cuts of its faces together."]}}